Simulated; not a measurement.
{"formula": "NaCr(CO3)(SO4)", "space_group": "P2_1", "property": "relaxed structure and formation energy", "method": {"name": "r²SCAN+U (U = 1 eV on Cr)", "program": "dft", "known_error": "On oxides and halides with a U in our tests, it missed measured formation enthalpies by 0.03 eV per atom and volumes by 1% on average. Its competing phases and elements may have used any of our builds. Put on one zero, their energies agreed within 0.13 meV per atom in nine of ten, but about one magnetic run in fifty ended in another state."}, "notes": ["A learned potential took the relaxation's first steps, and DFT finished it. No distortion of lower symmetry was looked for, except any that an order of spins or orbitals brings, so the crystal may be unstable against one.", "The hull is built from a list of measured and predicted phases of these elements, in the same method. Most of those were relaxed by a learned potential and then loosely by DFT, which in a few left the potential's cell as it was.", "The energies of the metals with a U, and of O₂, F₂ and Cl₂, each have a shift that is fitted to measured formation enthalpies.", "A label such as O1 counts that element's sites, in the structure's order.", "Its gap is called direct or indirect in the zone of the magnetic cell, which is twice as large as the crystal's primitive cell and folds its bands.", "In our tests on oxides, the gap in r²SCAN with a U missed measured ones by 0.5 eV on average, and was about as often too wide as too narrow.", "r²SCAN+U can choose the wrong magnetic order, or give one to a crystal that really has none."], "structure": {"cell": {"a": 4.878, "b": 6.294, "c": 9.047, "beta": 92.25}, "sites": [["Na", "2a", 0.0269, 0, 0.3972], ["Cr", "2a", 0.254, 0.6009, 0.1646], ["C", "2a", 0.4179, 0.5922, 0.4152], ["S", "2a", 0.2873, 0.103, 0.0768], ["O", "2a", 0.1167, 0.1043, 0.9408], ["O", "2a", 0.1533, 0.6113, 0.3748], ["O", "2a", 0.2298, 0.2854, 0.1733], ["O", "2a", 0.2291, 0.9162, 0.1701], ["O", "2a", 0.4212, 0.6012, 0.9633], ["O", "2a", 0.43, 0.0958, 0.6998], ["O", "2a", 0.4988, 0.5706, 0.5451]], "relaxed_in": "r²SCAN+U (U = 1 eV on Cr)", "before_relaxation": {"source": "a calculated one from the Alexandria database", "space_group": "P2_1", "cell": {"a": 4.999, "b": 6.4, "c": 9.203, "beta": 91.14}, "sites": [["Na", "2a", 0.0649, 0, 0.4025], ["Cr", "2a", 0.2497, 0.5819, 0.1636], ["C", "2a", 0.3983, 0.5729, 0.4152], ["S", "2a", 0.2817, 0.084, 0.0756], ["O", "2a", 0.1143, 0.0851, 0.9428], ["O", "2a", 0.1399, 0.5952, 0.3735], ["O", "2a", 0.2235, 0.2644, 0.1722], ["O", "2a", 0.2252, 0.8989, 0.169], ["O", "2a", 0.4318, 0.5834, 0.9657], ["O", "2a", 0.4456, 0.0726, 0.6986], ["O", "2a", 0.471, 0.5529, 0.5444]]}}, "values": {"formation_energy_eV_per_atom": -1.836, "energy_above_hull_meV_per_atom": 66, "band_gap_eV": 3.33, "gap_is_direct": false, "least_direct_gap_eV": 3.36, "density_g_per_cm3": 2.76, "volume_Å3_per_atom": 12.62, "magnetic_order": "antiferromagnetic", "kind_of_order_is_decided_in_this_method": true, "net_moment_μB_per_formula_unit": 0.0, "dimensions_of_bonding": 3, "is_polar": true, "nearest_neighbours_Å": {"C–O": 1.23, "S–O": 1.46, "Cr–O": 1.93, "Na–O": 2.37}, "neighbours": {"Na": "6 O at 2.37 to 2.91 Å [1 more O at 3.36 Å]", "Cr": "6 O at 1.93 to 2.02 Å [CrO₆ octahedron, angles 67 to 103°]", "C": "3 O (1 at 1.23, 1 at 1.30 and 1 at 1.33 Å)", "S": "4 O (1 at 1.46 and 3 at 1.48 Å)", "O1 and O5": "1 S at 1.46 to 1.48 Å and 1 Cr at 2.01 to 2.02 Å (S–O–Cr 130 to 151°)", "O2": "1 C at 1.33 Å, 1 Cr at 1.98 Å (C–O–Cr 89°) and 2 Na at 2.38 and 2.53 Å", "O3": "1 S at 1.48 Å, 1 Cr at 1.99 Å (S–O–Cr 138°) and 1 Na at 2.91 Å", "O4": "1 S at 1.48 Å, 1 Cr at 1.99 Å (S–O–Cr 140°) and 1 Na at 2.37 Å", "O6": "1 C at 1.30 Å and 1 Cr at 1.93 Å (C–O–Cr 92°)", "O7": "1 C at 1.23 Å and 2 Na at 2.39 and 2.67 Å"}, "shortest_distances_of_other_pairs_Å": {"Na–C": 2.87, "Na–Cr": 3.49, "Na–Na": 3.67}, "lowest_mixture_of_other_formulas": [{"formula": "NaCr(SO4)2", "space_group": "C2/m", "share_of_atoms": 0.545, "formation_energy_eV_per_atom": -1.888, "structure_is_from": "the Materials Project"}, {"formula": "NaCr(CO3)2", "space_group": "R-3", "share_of_atoms": 0.455, "formation_energy_eV_per_atom": -1.92, "structure_is_from": "Alexandria"}], "energy_above_that_mixture_meV_per_atom": 66}, "notes_on_the_results": {"notes": ["Through its 6 O, Na shares edges with 1 Cr, 1 C and 1 S, and corners with 4 Na (Na–O–Na 97 to 149°), 2 Cr and 2 C. Through its 6 O, Cr shares edges with 1 Na and 1 C, and corners with 2 Na and 4 S. Through its 3 O, C shares edges with 1 Na and 1 Cr, and corners with 2 Na. Through its 4 O, S shares an edge with 1 Na, and corners with 4 Cr.", "The formation energy is relative to bcc Na, Cr's fitted energy, graphite, orthorhombic S₈ and O₂'s fitted energy.", "No other structure of this formula was found to lie lower.", "Occupations of the d shells' natural orbitals, out of 1 for each spin, with U = 1 eV on Cr: Cr, majority 0.98 × 2, 0.97, 0.33, 0.26 and minority 0.24, 0.21, 0.09, 0.07, 0.05."]}, "run_times": {"relaxation_and_ground_state": ["The learned potential PET-OMat, first guess at the structure, which DFT may not use (22 atoms): 13 s on 4 vCPUs (AMD EPYC).", "r²SCAN+U single point, 5 runs (22 atoms): from 18 s (24 k-points, light settings) to 46 s (24 k-points, spin-polarised, light settings) on 4 vCPUs (Intel Xeon), summing to 2.6 min.", "r²SCAN+U single point, 12 runs (spin-polarised): from 10 s (22 atoms, 24 k-points, light settings) to 48 s (44 atoms, 64 k-points) on 16 vCPUs (Intel Xeon), summing to 4.0 min.", "r²SCAN+U relaxation (22 atoms, 36 k-points, spin-polarised, 9 steps): 29 s on 16 vCPUs (Intel Xeon).", "r²SCAN+U single point with band energies, 2 runs (44 atoms, 64 k-points, spin-polarised): 3.8 min (bands at 59 k-points) and 3.9 min (bands at 124 k-points) on 16 vCPUs (Intel Xeon).", "Together these used 3.4 vCPU-hours."]}}